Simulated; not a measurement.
{"material": "P-62m TaN(11-20) on Fm-3m HoS(100)", "family": "joints between two conductors", "design": {"substrate": "HoS", "film": "TaN", "fit": 1}, "method": "One abrupt interface between two stoichiometric slabs in vacuum, at 0 K, with the film strained to the substrate. Indices are on the axes of each space group's standard setting. Each crystal was relaxed beforehand in r²SCAN+rVV10 in VASP. The learned potential PET-MAD ranked its faces and endings, and with D3 chose the arrangement, and but for magnetic metals and some other magnets set the film's thinning and inner displacements and each slab's far face, which DFT holds as they are. r²SCAN+rVV10 in our DFT code (PAW, 480 eV, dipole correction) relaxed up to 6 Å on each side of the interface, and the same atoms of each slab alone, for up to three pairs of endings. The values are those of the pair with the highest work of separation less the cost of its two cuts, which is the potential's less what the bare slabs gain in DFT. That pair's bare film is then compared, by its shape, with a table, made once beforehand, of the substrates that this library's calculations relaxed for the same cut of its face. Here the most like of them lies clearly above the lowest in a cell that tiles this one, of those with no more paired anions. So the film is also started from that lowest slab, strained to fit, and relaxed and run in the same way as the search's. It ends 0.63 J/m² lower, so the work of separation, the film's bare levels and the contact potential are that film's.", "check_against_measurements": {"summary": "The works were compared with published values for 30 pairs. The 6 pairs of solid elements, whose values rest on estimated surface energies, were 0.27 J/m² off (root mean square), but the 24 of a metal on a carbide, nitride or boride, mostly measured as liquid drops and then raised by 28% (the median by which the solid metals' calculated surface energies exceed their liquids' measured surface tensions), were 1.3 J/m² too high on average, and their differences hardly beat predicting none (1.15 against 1.26 J/m²). The work functions of 41 faces, nearly all of elements, were 0.31 eV off, and 0.11 eV too low on average. Works between other compounds, and the distance, are unchecked. About a fifth of the library was added after this comparison: most of its magnets, ordered alloys and semimetals, every crystal of over 24 atoms, and those with Pr, Nd or a noble gas.", "properties": {"work of separation": {"bar": "missed, with an error in a change of 1.18 J/m², against a bar of 0.45 and 1.44 for predicting no change", "least_change_taken_as_resolved": "1.45 J/m²"}, "contact potential": {"bar": "missed, with an error in a change of 0.41 eV, against a bar of 0.30 and 0.82 for predicting no change", "least_change_taken_as_resolved": "0.45 eV"}}}, "known_limit": "Where our DFT code holds a lanthanide's 4f shell in the core, it uses pslibrary's PAW files with an added f projector. That projector was set by agreement with VASP, so a repeat in VASP isn't wholly independent.", "warnings": ["The 4f electrons of Ho are held in the core, as for a trivalent atom, by pslibrary's PAW files with an added f projector that was set by agreement with VASP.", "Nothing tests how far the two crystals would react in time, or whether this interface could be grown. Other faces, endings or oxygen contents can give very different values."], "caution": "Some of these results are doubtful; see the notes after them.", "substrate": {"formula": "HoS", "space_group": "Fm-3m", "lattice_lengths_A": [5.457, 5.457, 5.457], "face": "(100)", "cells_in_the_ending": 1, "outer_planes_before_relaxing": "HoS, HoS at 2.7 Å", "on_the_relaxed_bare_face": "each element's outermost atom lies at a depth of 0.0 Å for S and 0.3 Å for Ho", "bare_work_function_eV": 2.33}, "film": {"formula": "TaN", "space_group": "P-62m", "lattice_lengths_A": [5.193, 5.193, 2.905], "face": "(11-20)", "cells_in_the_ending": 1, "outer_planes_before_relaxing": "N₂, N at 0.5 Å, Ta₃ at 1.0 Å, N₂ at 2.6 Å", "on_the_relaxed_bare_face": "each element's outermost atom lies at a depth of 0.0 Å for N and 0.6 Å for Ta", "note": "The lattice lengths are the unstrained crystal's, and the bare levels the strained film's.", "bare_work_function_eV": 5.07}, "fit": "3 cells of TaN(11-20) on 5 of HoS(100), with [1-100] along [01-3], in 74.5 Å² and 140 atoms; the film is strained by −1.0% and −4.1% in the plane and +2.2% along its normal", "values": {"work_of_separation_J_per_m2": null, "shortest_distance_across_A": 2.2, "contact_potential_eV": 2.74}, "standard_errors": {}, "definitions": {"work_of_separation_J_per_m2": "The energy to part the interface into two relaxed slabs, with the film still strained.", "shortest_distance_across_A": "The shortest distance between an atom of the substrate and one of the film.", "contact_potential_eV": "The film's work function less the substrate's, on the bare faces that join."}, "search": ["HoS ends, before relaxing and in one cell of its face, in HoS, HoS at 2.7 Å", "TaN ends, before relaxing and in one cell of its face, in N₂, N at 0.5 Å, Ta₃ at 1.0 Å, N₂ at 2.6 Å", "the potential has no spin, and was given Y in place of Ho"], "other_endings": [], "bonding": "shortest distance across 2.20 Å (N–Ho, the film's atom first); contacts within 1.17 times their covalent radii and 0.7 Å of both atoms' shortest: N–Ho 16.1 per nm² at 2.20–2.63 Å, Ta–Ho 2.7 per nm² at 2.96–2.97 Å", "structure": {"cell_A": [[3.859, 7.718, 0.0], [-7.718, 3.859, 0.0], [0.0, 0.0, 40.32]], "symbols": "Ho S Ho S Ho S Ho S Ho S Ho S Ho S Ho S Ho S Ho S Ho S Ho S Ho S Ho S Ho S Ho S Ho S Ho S Ho S Ho S Ho S Ho S Ho S Ho S Ho S Ta Ta Ta N N N Ta Ta Ta N N N Ta Ta Ta N N N Ta Ta Ta N N N Ta Ta Ta N N N Ta Ta Ta N N N Ta Ta Ta N N N Ta Ta Ta N N N Ta Ta Ta N N N Ta Ta Ta N N N Ta Ta Ta N N N Ta Ta Ta N N N Ta Ta Ta N N N Ta Ta Ta N N N Ta Ta Ta N N N", "substrate_atoms": 50, "positions_from_the_learned_potential_A": [[-3.86, 3.86, 7.64], [-1.93, 5.79, 7.32], [-1.93, 5.79, 10.2], [-3.86, 3.86, 10.27], [-3.86, 3.86, 12.99], [-1.93, 5.79, 12.99], [-1.94, 5.8, 15.71], [-3.86, 3.86, 15.8], [-3.87, 3.85, 19.56], [-1.97, 5.89, 18.41], [-3.86, 7.72, 7.64], [-1.93, 9.65, 7.32], [-1.93, 9.65, 10.2], [-3.86, 7.72, 10.27], [-3.86, 7.72, 12.99], [-1.93, 9.65, 12.99], [-1.92, 9.64, 15.71], [-3.87, 7.72, 15.82], [-3.91, 7.62, 19.31], [-1.89, 9.55, 18.41], [-0.0, 0.0, 7.64], [-5.79, 5.79, 7.32], [-5.79, 5.79, 10.2], [-0.0, 0.0, 10.27], [0.0, 0.0, 12.99], [-5.79, 5.79, 12.99], [-5.79, 5.78, 15.71], [-3.86, 11.57, 15.85], [-7.55, 3.8, 19.21], [-5.83, 5.76, 18.41], [-0.0, 3.86, 7.64], [1.93, 5.79, 7.32], [1.93, 5.79, 10.2], [-0.0, 3.86, 10.27], [-0.0, 3.86, 12.99], [1.93, 5.79, 12.99], [1.93, 5.79, 15.75], [-0.0, 3.87, 15.85], [-0.18, 3.92, 19.22], [1.93, 5.79, 18.5], [-0.0, 7.72, 7.64], [-1.93, 1.93, 7.32], [-1.93, 1.93, 10.2], [-0.0, 7.72, 10.27], [-0.0, 7.72, 12.99], [-1.93, 1.93, 12.99], [-1.93, 1.94, 15.71], [0.01, 7.72, 15.82], [0.05, 7.82, 19.32], [-1.89, 1.96, 18.41], [0.01, 1.96, 33.0], [-3.81, 10.38, 32.7], [-5.16, 7.68, 32.7], [1.94, 5.82, 32.66], [-0.67, 0.58, 31.72], [0.7, 3.33, 31.72], [1.94, 5.82, 30.34], [-5.77, 6.47, 30.11], [-7.07, 3.88, 30.11], [0.01, 1.96, 29.55], [1.22, 4.37, 29.14], [2.66, 7.26, 29.14], [0.01, 1.95, 27.54], [-3.85, 10.32, 27.51], [-5.15, 7.73, 27.51], [1.94, 5.81, 26.94], [-0.74, 0.44, 26.44], [0.76, 3.47, 26.44], [1.93, 5.81, 24.9], [-5.77, 6.47, 24.85], [-7.08, 3.86, 24.86], [0.0, 1.95, 24.28], [1.18, 4.31, 23.8], [2.69, 7.3, 23.8], [0.0, 1.94, 22.23], [-3.86, 10.32, 22.19], [-5.16, 7.69, 22.21], [1.93, 5.8, 21.59], [-0.76, 0.44, 21.16], [0.76, 3.44, 21.17], [-5.13, 4.53, 33.0], [-1.24, 9.1, 32.7], [-2.59, 6.4, 32.7], [-3.2, 8.39, 32.66], [-5.82, 3.16, 31.72], [-4.44, 5.9, 31.72], [-3.2, 8.39, 30.34], [-3.2, 5.18, 30.11], [-4.5, 2.59, 30.11], [-5.13, 4.53, 29.55], [-3.93, 6.95, 29.14], [-2.48, 9.83, 29.14], [-5.14, 4.52, 27.54], [-1.27, 9.04, 27.51], [-2.57, 6.44, 27.51], [-3.21, 8.38, 26.94], [-5.89, 3.01, 26.44], [-4.39, 6.04, 26.44], [-3.21, 8.37, 24.89], [-3.2, 5.18, 24.85], [-4.51, 2.57, 24.85], [-5.14, 4.52, 24.3], [-3.94, 6.86, 23.76], [-2.47, 9.87, 23.77], [-5.14, 4.57, 22.25], [-1.3, 9.08, 22.13], [-2.56, 6.38, 22.13], [-3.24, 8.35, 21.43], [-5.91, 3.16, 21.1], [-4.32, 5.98, 21.05], [-2.56, 3.24, 33.0], [1.33, 7.81, 32.7], [-0.02, 5.11, 32.7], [-0.63, 7.1, 32.66], [-3.25, 1.87, 31.72], [-1.87, 4.62, 31.72], [-0.63, 7.1, 30.34], [-0.63, 3.89, 30.11], [-1.92, 1.3, 30.11], [-2.56, 3.24, 29.55], [-1.36, 5.66, 29.14], [0.09, 8.54, 29.14], [-2.57, 3.24, 27.54], [1.3, 7.75, 27.51], [-0.0, 5.16, 27.51], [-0.64, 7.1, 26.94], [-3.32, 1.73, 26.44], [-1.82, 4.75, 26.44], [-0.64, 7.1, 24.89], [-0.63, 3.9, 24.86], [-1.93, 1.29, 24.85], [-2.57, 3.24, 24.3], [-1.38, 5.6, 23.77], [0.09, 8.61, 23.76], [-2.57, 3.17, 22.25], [1.31, 7.77, 22.21], [0.0, 5.14, 22.19], [-0.62, 7.11, 21.44], [-3.4, 1.76, 21.04], [-1.8, 4.58, 21.11]], "relaxed_positions_A": [[-3.86, 3.86, 7.64], [-1.93, 5.79, 7.32], [-1.93, 5.79, 10.2], [-3.86, 3.86, 10.27], [-3.86, 3.86, 12.99], [-1.93, 5.79, 12.99], [-1.94, 5.8, 15.73], [-3.86, 3.86, 15.74], [-3.87, 3.86, 19.64], [-1.93, 5.91, 18.38], [-3.86, 7.72, 7.64], [-1.93, 9.65, 7.32], [-1.93, 9.65, 10.2], [-3.86, 7.72, 10.27], [-3.86, 7.72, 12.99], [-1.93, 9.65, 12.99], [-1.92, 9.64, 15.73], [-3.87, 7.72, 15.77], [-3.89, 7.59, 19.26], [-1.93, 9.54, 18.38], [-0.0, 0.0, 7.64], [-5.79, 5.79, 7.32], [-5.79, 5.79, 10.2], [-0.0, 0.0, 10.27], [0.0, 0.0, 12.99], [-5.79, 5.79, 12.99], [-5.8, 5.78, 15.74], [-3.86, 11.57, 15.79], [-7.58, 3.81, 19.17], [-5.85, 5.77, 18.4], [-0.0, 3.86, 7.64], [1.93, 5.79, 7.32], [1.93, 5.79, 10.2], [-0.0, 3.86, 10.27], [0.0, 3.86, 12.99], [1.93, 5.79, 12.99], [1.93, 5.79, 15.77], [-0.0, 3.87, 15.79], [-0.15, 3.92, 19.17], [1.93, 5.79, 18.49], [-0.0, 7.72, 7.64], [-1.93, 1.93, 7.32], [-1.93, 1.93, 10.2], [-0.0, 7.72, 10.27], [0.0, 7.72, 12.99], [-1.93, 1.93, 12.99], [-1.92, 1.94, 15.74], [0.01, 7.72, 15.77], [0.03, 7.85, 19.26], [-1.88, 1.95, 18.4], [0.01, 1.94, 32.93], [-3.82, 10.37, 32.63], [-5.17, 7.67, 32.63], [1.94, 5.8, 32.59], [-0.68, 0.57, 31.65], [0.7, 3.32, 31.65], [1.94, 5.8, 30.27], [-5.78, 6.45, 30.04], [-7.07, 3.86, 30.04], [0.01, 1.94, 29.48], [1.21, 4.36, 29.08], [2.66, 7.24, 29.08], [0.0, 1.94, 27.47], [-3.85, 10.31, 27.44], [-5.15, 7.72, 27.44], [1.93, 5.8, 26.87], [-0.75, 0.43, 26.37], [0.75, 3.45, 26.37], [1.93, 5.8, 24.82], [-5.78, 6.45, 24.8], [-7.08, 3.85, 24.8], [0.0, 1.94, 24.23], [1.17, 4.28, 23.75], [2.7, 7.32, 23.75], [0.0, 1.94, 22.19], [-3.85, 10.32, 22.14], [-5.16, 7.69, 22.15], [1.93, 5.8, 21.59], [-0.74, 0.42, 21.13], [0.75, 3.45, 21.13], [-5.13, 4.52, 32.93], [-1.24, 9.08, 32.63], [-2.59, 6.38, 32.63], [-3.21, 8.38, 32.59], [-5.82, 3.14, 31.65], [-4.45, 5.89, 31.65], [-3.21, 8.37, 30.27], [-3.2, 5.17, 30.04], [-4.5, 2.58, 30.04], [-5.14, 4.52, 29.48], [-3.93, 6.93, 29.08], [-2.49, 9.81, 29.08], [-5.14, 4.51, 27.47], [-1.28, 9.02, 27.44], [-2.58, 6.43, 27.44], [-3.21, 8.37, 26.87], [-5.89, 3.0, 26.37], [-4.39, 6.03, 26.37], [-3.21, 8.36, 24.81], [-3.2, 5.17, 24.79], [-4.51, 2.56, 24.79], [-5.14, 4.51, 24.26], [-3.96, 6.85, 23.71], [-2.45, 9.88, 23.72], [-5.13, 4.54, 22.23], [-1.29, 9.07, 22.08], [-2.56, 6.38, 22.08], [-3.24, 8.34, 21.4], [-5.91, 3.11, 21.07], [-4.34, 6.01, 21.03], [-2.56, 3.23, 32.93], [1.33, 7.8, 32.63], [-0.02, 5.1, 32.63], [-0.63, 7.09, 32.59], [-3.25, 1.86, 31.65], [-1.87, 4.6, 31.65], [-0.63, 7.09, 30.27], [-0.63, 3.88, 30.04], [-1.93, 1.29, 30.04], [-2.56, 3.23, 29.48], [-1.36, 5.65, 29.08], [0.09, 8.53, 29.08], [-2.57, 3.22, 27.47], [1.3, 7.74, 27.44], [-0.0, 5.14, 27.44], [-0.64, 7.08, 26.87], [-3.32, 1.71, 26.37], [-1.82, 4.74, 26.37], [-0.64, 7.09, 24.81], [-0.64, 3.88, 24.8], [-1.93, 1.28, 24.8], [-2.57, 3.22, 24.26], [-1.4, 5.57, 23.72], [0.1, 8.61, 23.71], [-2.58, 3.2, 22.23], [1.31, 7.76, 22.15], [0.0, 5.13, 22.14], [-0.62, 7.11, 21.4], [-3.37, 1.73, 21.03], [-1.8, 4.63, 21.07]], "largest_force_eV_per_A": 0.018}, "notes_on_the_results": {"warnings": ["Alone, the slab of TaN has rearranged, moving an atom of Ta by 1.4 Å. Its bare levels are that slab's, and the work is measured against it.", "The joined cell is the search's own, and wasn't started again from the lower bare film, so it may not be the lowest. A lower one would have a higher work, and could have another line-up and dipole.", "The comparison with measurements had each search's own bare slabs and joined cell, so it doesn't test a work that is found this way."], "why_null": "Values of work_of_separation_J_per_m2 that aren't known to be sound are left out."}, "run_times": ["structure search with the learned potential PET-MAD and D3 (140 atoms): 542 s on 16 vCPUs (AMD EPYC).", "r²SCAN+rVV10 relaxation of a slab in our DFT code, 3 runs (50 to 140 atoms): 59 to 430 s each on 16 vCPUs (AMD EPYC).", "r²SCAN+rVV10 single point of a slab in our DFT code, 3 runs (50 to 140 atoms): 16 to 377 s each on 16 vCPUs (AMD EPYC).", "r²SCAN+rVV10 relaxation of the film that starts from the table's slab in our DFT code (90 atoms): 67 s on 16 vCPUs (Intel Xeon).", "r²SCAN+rVV10 single point of the film that starts from the table's slab in our DFT code (90 atoms): 94 s on 16 vCPUs (Intel Xeon)."]}